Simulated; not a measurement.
{"formula": "Y2NiIr3", "space_group": "R-3m", "property": "relaxed structure and formation energy", "method": {"name": "r²SCAN", "program": "dft", "known_error": "On alloys and other crystals with few anions or none in our tests, it missed measured formation enthalpies by 0.05 eV per atom and volumes by 1.5% on average. Its competing phases and elements may have used any of our builds. Put on one zero, their energies agreed within 0.13 meV per atom in nine of ten, but about one magnetic run in fifty ended in another state."}, "notes": ["A learned potential took the relaxation's first steps, and DFT finished it. No distortion of lower symmetry was looked for, except any that an order of spins or orbitals brings, so the crystal may be unstable against one.", "The values with spin–orbit coupling rest on a further run, with no atom moved. All the others leave it out.", "The hull is built from a list of measured and predicted phases of these elements, in the same method. Most of those were relaxed by a learned potential and then loosely by DFT, which in a few left the potential's cell as it was.", "In our tests the cohesive energies of 22 transition metals missed by 0.4 eV per atom on average, and a compound carries its elements' errors in proportion.", "The states at the Fermi level are averaged over about 0.1 eV.", "The formation energy is relative to hcp Y (ferromagnetic in r²SCAN, unlike the real metal; the moments lower that metal by about 40 meV per Y atom), ferromagnetic fcc Ni and fcc Ir.", "Our list of phases has no other structure of this formula, so none was compared."], "structure": {"cell": {"a": 5.362, "c": 12.364}, "sites": [["Y", "6c", 0, 0, 0.374], ["Ni", "3a", 0, 0, 0], ["Ir", "9d", 0.5, 0, 0.5]], "relaxed_in": "r²SCAN", "before_relaxation": {"source": "a calculated one from the Alexandria database", "space_group": "R-3m", "cell": {"a": 5.393, "c": 12.515}, "sites": [["Y", "6c", 0, 0, 0.3742], ["Ni", "3a", 0, 0, 0], ["Ir", "9d", 0.5, 0, 0.5]]}}, "values": {"formation_energy_eV_per_atom": -0.785, "energy_above_hull_meV_per_atom": 0, "cohesive_energy_eV_per_atom": 6.5, "band_gap_eV": 0.0, "states_at_fermi_level_per_eV_per_atom": 0.65, "unenhanced_sommerfeld_coefficient_mJ_per_K2_per_mol_of_atoms": 1.54, "density_g_per_cm3": 13.16, "volume_Å3_per_atom": 17.1, "magnetic_order": "none", "formation_energy_with_spin_orbit_eV_per_atom": -0.791, "band_gap_with_spin_orbit_eV": 0.0, "states_at_fermi_level_with_spin_orbit_per_eV_per_atom": 0.63, "dimensions_of_bonding": 3, "is_polar": false, "nearest_neighbours_Å": {"Ni–Ir": 2.58, "Y–Ir": 2.99}, "neighbours": {"Y": "9 Ir (3 at 2.99 and 6 at 3.10 Å), 4 Y (1 at 3.12 and 3 at 3.25 Å) and 3 Ni at 3.14 Å", "Ni": "6 Ir at 2.58 Å and 6 Y at 3.14 Å [icosahedron]", "Ir": "2 Ni at 2.58 Å, 4 Ir at 2.68 Å and 6 Y (2 at 2.99 and 4 at 3.10 Å) [icosahedron]"}, "lowest_mixture_of_other_formulas": [{"formula": "YIr2", "space_group": "Fd-3m", "share_of_atoms": 0.5, "formation_energy_eV_per_atom": -0.872, "structure_is_from": "the Materials Project"}, {"formula": "YNiIr", "space_group": "Imma", "share_of_atoms": 0.5, "formation_energy_eV_per_atom": -0.673, "structure_is_from": "Alexandria"}], "energy_above_that_mixture_meV_per_atom": -13}, "notes_on_the_results": {"notes": ["The relaxed crystal is itself among the listed phases, one from Alexandria.", "No lower state came from starting with parallel or opposed spins."]}, "run_times": {"relaxation_and_ground_state": ["The learned potential PET-OMat, first guess at the structure, which DFT may not use (6 atoms): 7 s on 4 vCPUs (Intel Xeon).", "r²SCAN single point, 9 runs: from 6 s (6 atoms, 7×7×7 k-mesh, light settings) to 21 s (12 atoms, 200 k-points, spin-polarised, light settings) on 4 vCPUs (AMD EPYC), summing to 90 s.", "r²SCAN single point, 2 runs (12 atoms, spin-polarised, light settings): 14 s (200 k-points) and 14 s (216 k-points) on 16 vCPUs (AMD EPYC).", "r²SCAN relaxation (6 atoms, 7×7×7 k-mesh, 5 steps): 12 s on 4 vCPUs (AMD EPYC).", "r²SCAN single point with band energies (6 atoms, 448 k-points, bands at 247 k-points): 19 s on 4 vCPUs (AMD EPYC).", "r²SCAN single point with density of states (6 atoms, 6×6×6 k-mesh, 12×12×12 k-mesh for the density of states): 15 s on 4 vCPUs (AMD EPYC).", "r²SCAN+SOC single point with density of states (6 atoms, 6×6×6 k-mesh, 12×12×12 k-mesh for the density of states): 16 s on 16 vCPUs (AMD EPYC).", "Together these used 21 vCPU-minutes."]}}